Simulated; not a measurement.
{"formula": "C6H10N3O6PZn", "space_group": "P-1", "property": "orbital make-up of the electronic states", "method": {"name": "r²SCAN+rVV10, with Löwdin's projections of the states", "program": "our DFT code", "known_error": "In our tests on 61 crystals, our DFT code and VASP agreed within 0.05 eV on a centre and 1 point on a share nine times in ten, but another choice of orbitals often changes a share by 10 to 60% of itself, and typically moves a centre by 0.1 eV, or by 0.3 for an early metal's d and 0.7 for a metal's p."}, "notes": ["Our DFT code projects the states on free atoms' orbitals, made orthogonal by Löwdin's method, and our own script averages over energy, so counts and shares are approximate.", "A shell's centre is the mean energy of the middle 80% of its filled states, over all its element's atoms, and its marks are the means around their 10% and 90% points. Its count includes its share of the bonds, so a formally empty shell has one too.", "In our tests against measurement (in arXiv:1505.05245 and arXiv:2007.11150), r²SCAN put the d states of Zn and Cd 1.6 to 3.2 eV too high.", "Energies are from the valence-band top, and states are counted down to −12 eV, or −17 for Zn 3d. A shell may have gaps between its marks, so its centre is a mean and needn't be a level. Weight in a distant band can pull a mark far out, and the centre too.", "The shares of the highest filled and the lowest empty state are means over any states that are degenerate with them. Those within 0.3 eV can differ, since a flatter band nearby can outweigh that state.", "The rest of the states lies in shells that aren't named, such as most elements' outer s, or in no orbital, as between the atoms. Most metals' empty p shells aren't projected on, so their neighbours' counts and shares take in part of that weight.", "The remaining notes are on the crystal's structure and ground state.", "The gap in r²SCAN+rVV10 is typically 20 to 30% too narrow, by our tests."], "caution": "Some of these results are doubtful; see the notes after them.", "values": {"filled_shells": {"Zn 3d": {"electrons_per_atom": 9.9, "centre_eV": -4.15, "lower_mark_eV": -5.7, "upper_mark_eV": -1.9}, "C 2p": {"electrons_per_atom": 2.6, "centre_eV": -5.22, "lower_mark_eV": -9.6, "upper_mark_eV": -0.7}, "P 3p": {"electrons_per_atom": 1.1, "centre_eV": -5.32, "lower_mark_eV": -7.5, "upper_mark_eV": -2.5}, "O 2p": {"electrons_per_atom": 5.0, "centre_eV": -3.07, "lower_mark_eV": -7.1, "upper_mark_eV": -0.7}, "N 2p": {"electrons_per_atom": 3.8, "centre_eV": -5.97, "lower_mark_eV": -9.8, "upper_mark_eV": -1.6}, "H 1s": {"electrons_per_atom": 0.6, "centre_eV": -6.61, "lower_mark_eV": -10.1, "upper_mark_eV": -3.4}}, "shares_within_0.3_eV_of_the_valence_band_top_percent": {"C 2p": 83, "O 2p": 9, "N 2p": 5, "H 1s": 2, "the rest": 1}, "shares_within_0.3_eV_of_the_conduction_band_bottom_percent": {"C 2p": 51, "N 2p": 22, "O 2p": 13, "H 1s": 2, "the rest": 11}, "shares_of_the_highest_filled_state_percent": {"C 2p": 79, "O 2p": 12, "N 2p": 5, "H 1s": 2, "the rest": 1}, "shares_of_the_lowest_empty_state_percent": {"C 2p": 54, "N 2p": 19, "O 2p": 14, "H 1s": 3, "the rest": 10}}, "structure": {"cell": {"a": 5.157, "b": 9.451, "c": 10.668, "alpha": 86.48, "beta": 84.1, "gamma": 76.11}, "sites": [["Zn", "2i", 0.2008, 0.1877, 0.4551], ["C", "2i", 0.0746, 0.529, 0.6587], ["C", "2i", 0.1852, 0.5198, 0.1765], ["C", "2i", 0.3078, 0.3902, 0.2328], ["C", "2i", 0.4253, 0.8554, 0.8476], ["C", "2i", 0.4228, 0.7069, 0.7975], ["C", "2i", 0.49, 0.1615, 0.0181], ["P", "2i", 0.2845, 0.8625, 0.3942], ["O", "2i", 0.0672, 0.7766, 0.4042], ["O", "2i", 0.1609, 0.024, 0.3609], ["O", "2i", 0.25, 0.1683, 1.002], ["O", "2i", 0.3263, 0.8284, 0.0676], ["O", "2i", 0.4313, 0.8432, 0.5127], ["O", "2i", 0.499, 0.8021, 0.2814], ["N", "2i", 0.0554, 0.4328, 0.7542], ["N", "2i", 0.1409, 0.3609, 0.3361], ["N", "2i", 0.1484, 0.9491, 0.8473], ["H", "2i", 0.0119, 0.9027, 0.9042], ["H", "2i", 0.0801, 0.9625, 0.7579], ["H", "2i", 0.1413, 0.0498, 0.8813], ["H", "2i", 0.1884, 0.334, 0.7608], ["H", "2i", 0.2426, 0.5173, 0.5878], ["H", "2i", 0.2493, 0.5841, 0.0979], ["H", "2i", 0.3029, 0.6517, 0.8656], ["H", "2i", 0.3209, 0.7296, 0.711], ["H", "2i", 0.4231, 0.8127, 0.1944], ["H", "2i", 0.4421, 0.0911, 0.214]], "relaxed_in": "r²SCAN+rVV10", "starting_structure": "a measured one from the Crystallography Open Database"}, "ground_state": {"method": "r²SCAN+rVV10", "program": "our DFT code", "energy_above_hull_meV_per_atom": 120, "magnetic_order": "none"}, "notes_on_the_results": {"notes": ["What a shell has below the lowest energy that is counted, as in the 2s bands of N, O and F, is left out, so its count can be short. That limit may run through a band here, so the marks and centres of H 1s may depend on it."]}, "run_times": {"this_property": ["Our DFT code, r²SCAN+rVV10 single point with density of states (54 atoms, 45 k-points, 396-point k-mesh for the density of states): 2.0 min on 16 vCPUs (AMD EPYC)."]}}